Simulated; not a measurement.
{"property": "capture of carriers at a defect's level", "host": "bixbyite In₂O₃", "formula": "In2O3", "space_group": "Ia-3", "defect": "Hf on a site of In next to an interstitial F", "symbol": "Hf_In–F_i", "level": "(+1/0)", "lies_on": "site 2 of In's 2 kinds (6 O at a mean 2.19 Å in the crystal)", "series": ["Capture at the levels of Hf_In–F_i in bixbyite In₂O₃", "Capture at the (+1/0) level of Hf_In in bixbyite In₂O₃, alone and with a neighbouring defect", "Capture at the (+1/0) level of F_i in bixbyite In₂O₃, alone and with a neighbouring defect"], "method": "Every value is calculated by DFT, and not measured, in our plane-wave PAW DFT code. Each is under its method's name: the screened hybrid HSE06; DD-r²SCAN, which is r²SCAN with a share of 1/ε∞ = 0.232 of unscreened exact exchange; the middle-range hybrid HISS; or plain r²SCAN, whose gap is too narrow. The cell has 160 sites, on r²SCAN's lattice, with one mean-value k-point and smooth cutoffs centred on 510 eV (HSE06 and HISS) and 570 eV (DD-r²SCAN and r²SCAN). Each charge's start came from a search of many sites, shapes and spins in r²SCAN and HSE06, on an earlier build. HSE06 relaxed those starts. To find two states that a downhill path joins, one charge's structure is then given the other charge and relaxed. Each method relaxed both states at those spins, and followed each along the line through the minima, with closed shells kept unpolarised. Lower electronic states were searched for at both minima's structures, and not at the other points. The points take a looser SCF tolerance than the default, which moved a test's energy by under 0.2 meV. Where the carrier leaves its orbital on the defect, the difference of the two curves is extended as a straight line. Levels have Kumagai and Oba's correction (Phys. Rev. B 89, 195205), and count from that method's own band edges. The ions beyond the cell are added, as a second vibration that a point charge displaces, to the relaxation energies, Huang–Rhys factors, light, barriers and cross-sections. Cross-sections follow Alkauskas, Yan and Van de Walle (Phys. Rev. B 90, 075202), on each method's anharmonic curves. All take HSE06's electron–phonon coupling with the bands within 26 meV of the edge, uncorrected for the cell's charge, and a point charge's Sommerfeld factor at HSE06's harmonic mean mass. That analysis is by our own code. There is no spin–orbit coupling, dispersion term, vibrational entropy or narrowing of the gap by vibrations.", "lab_check": {"result": "This kind missed most of the marks that were set before it was compared with measurements. Only its levels passed. The figures are HSE06's, mostly for Si, Ge and GaN, and no gate oxide or silicon nitride was checked.", "levels": "Passed in HSE06 and DD-r²SCAN, and missed in the other two. 55 of 57 were found, and missed by 0.13 eV on average (10% of the gap), and by up to 0.67. DD-r²SCAN's missed by 0.13, HISS's by 0.18 and r²SCAN's by 0.28. Differences within a host missed by 0.14 eV, which is 90% of their mean size, though those over 0.2 eV had the right sign in 93% of pairs. The only three in oxides (Ga₂O₃ and ZnO) were all about 0.4 eV too shallow (34 to 71% of their depth). HSE06's gaps of GaN and AlN are 8% too narrow, and the other hybrids' 5 to 16% too wide. Oxides' gaps may be further off.", "relaxation_energies": "Missed. 20 were too large by 0.17 eV on average (53% of the measured mean), as an offset and not a factor, and the other hybrids' were larger still. In GaN about 0.07 eV of that comes from how the measured ones are defined. Changes within a host were good to 28%, and those over 0.1 eV had the right sign in 96% of pairs. Ten phonon energies were 37% too low, largely as they leave out the ions beyond the cell.", "light": "Missed. All 16 energies were too low, by 0.45 eV on average (17%; DD-r²SCAN's missed by 12% and HISS's by 11%) and by up to 1.3 in ZnO, though changes over 0.2 eV within a host all had the right sign. Ten widths in GaN were within 11% on average, but their order was unreliable.", "cross_sections": "Missed badly. 30 of 44 got a value. The 16 that release under three times their relaxation energy were off by a median factor of 10, and by up to 10⁵. The other 14 were off by a median factor of about 6,000, and by up to 10¹⁰ or more, nearly all too low, as were all 7 at attractive centres.", "barriers": "Missed. The cross-sections' own had a value for only 11, which missed by 0.02 eV on average, or as much as their size. Of the 16 classical barriers on the curves, 8 were under 0.1 eV, and the rest were 0.12 to 2.3 eV. So a high barrier or a small cross-section here doesn't show that the real capture is slow."}, "known_error": "A random sample, of 69 levels of 25 defects, was repeated in HSE06 in a cell about twice as large, at one k-point. In gaps over 2 eV the levels moved by 0.3% of the gap on average, the relaxation energies by 1.5% of their mean and the barriers by 5% of theirs. In narrower gaps those were 1.3%, 7% and 27%, the last mostly in a few cases. Cross-sections typically moved under twofold, but at worst by over 10⁵ (in Ge). By the later, fuller set of those repeats, about one in nine distances between the minima, and one in seven Huang–Rhys factors, moved by 10% or more. Searching 26 crossings in all coordinates changed their barriers by about 20% of their mean, and lowered 5 by over 0.1 eV. In a small cell, VASP's HSE06 repeated 172 sums of the two relaxation energies to 0.3% of their mean in the wider gaps, and to 0.5% in the narrower. In one more it ended in another electronic state, and was 55% higher. A barrier that rests on an extended curve is rough. Searching 61 defects again, with three times the random moves, found a lower state at 7 of their 183 stable charges (4%).", "definitions": "Q is the mass-weighted distance along the straight line from the higher charge's minimum (x = 0) to the lower's (x = 1). A charge's relaxation energy is its energy at the other's structure above its own minimum. Its phonon energy is from the cell's curvature along Q about that minimum, and its Huang–Rhys factor counts the phonons in its relaxation. A barrier on the curves is the least classical energy at which the two states meet, with the carrier at its band's edge. Tunnelling or a crossing off the line can make a real activation energy far lower, and a repulsive centre's field adds to it. Marcus's is (released − λ)²/4λ, for the mean relaxation energy λ, where the two are within twofold. A capture is inverted if it releases more than the final charge's relaxation energy. Light's energies are vertical ones, between the level and that band's edge. They're given where they lie in the gap and both charges keep the carrier on the defect, and don't show that it glows. A width is at half height, for a Gaussian. It takes one vibration along the line for all those in the cell, and so is narrower than they would give wherever soft and stiff ones both take part. A cross-section is for direct capture by many phonons alone, into one final structure, and is the coefficient over √(3kT/m), with the density-of-states mass. It leaves out capture through excited or hydrogen-like states, other vibrations, Auger capture and light, so a real one can be far larger. The carrier is taken to be in its band, though many oxides trap holes by themselves. A host's atom between the sites, with an empty site beside it, has sometimes just swung aside by about 1 Å, with its bonds whole. A small v is a vacancy.", "notes_with_values_in_HSE06_unless_they_name_another_method": ["In this host HSE06 traps a hole with no defect, about 0.12 eV from its band's edge. So a defect binds one only by as much as its level is deeper than that.", "Some of these results are doubtful; see the notes after them."], "band_gap_eV": {"HSE06": 2.6, "DD-r²SCAN": 3.52, "HISS": 3.55, "r²SCAN": 1.67}, "level_above_valence_band_eV": {"HSE06": 0.71, "DD-r²SCAN": 1.25, "HISS": 1.2, "r²SCAN": 0.07}, "distance_between_the_minima_u½Å": {"HSE06": 4.52, "DD-r²SCAN": 4.46, "HISS": 4.24, "r²SCAN": 4.65}, "longest_move_of_an_atom_Å": {"HSE06": 0.52, "DD-r²SCAN": 0.5, "HISS": 0.47, "r²SCAN": 0.53}, "part_of_each_relaxation_energy_from_ions_beyond_the_cell_eV": 0.22, "states": [{"charge": 1, "net_spin_μB": 1, "structure_in_HSE06": "One F lies between the sites, with 1 Hf at 2.08 Å, 2 In at 2.17 to 2.70 Å and 6 O at 2.23 to 2.80 Å. One Hf lies on a 6-fold site of In, with 1 F at 2.08 Å and 6 O at 2.08 to 2.18 Å. Those two atoms are 2.08 Å apart. Of the host's other atoms, these have drawn apart: In–O from 2.21 to 3.25 Å.", "relaxation_is_a_rough_one_from_an_extended_curve_in": "HSE06, DD-r²SCAN and r²SCAN", "relaxation_energy_eV": {"HSE06": 1.19, "DD-r²SCAN": 1.41, "HISS": 1.49, "r²SCAN": 0.96}, "phonon_energy_meV": {"HSE06": 23, "DD-r²SCAN": 24, "HISS": 25, "r²SCAN": 20}, "Huang_Rhys_factor": {"HSE06": 45.0, "DD-r²SCAN": 52.0, "HISS": 53.0, "r²SCAN": 40.0}}, {"charge": 0, "net_spin_μB": 0, "structure_in_HSE06": "One F lies between the sites, with 1 Hf at 2.11 Å, 3 In at 2.21 to 2.76 Å and 6 O at 2.36 to 2.71 Å. One Hf lies on a 6-fold site of In, with 6 O at 2.06 to 2.20 Å and 1 F at 2.11 Å. Those two atoms are 2.11 Å apart.", "relaxation_energy_eV": {"HSE06": 1.5, "DD-r²SCAN": 1.57, "HISS": 1.62, "r²SCAN": 1.27}, "phonon_energy_meV": {"HSE06": 24, "DD-r²SCAN": 25, "HISS": 27, "r²SCAN": 22}, "Huang_Rhys_factor": {"HSE06": 55.0, "DD-r²SCAN": 56.0, "HISS": 55.0, "r²SCAN": 50.0}}], "electron_capture": {"reaction": "Hf_In–F_i(+1) + e⁻ → Hf_In–F_i(0)", "centre": "attractive", "energy_released_eV": {"HSE06": 1.89, "DD-r²SCAN": 2.27, "HISS": 2.35, "r²SCAN": 1.6}, "barrier_on_the_curves_eV": {"HSE06": 0.03, "DD-r²SCAN": 0.09, "HISS": 0.09, "r²SCAN": 0.03}, "Marcus's_barrier_eV": {"HSE06": 0.06, "DD-r²SCAN": 0.1, "HISS": 0.1, "r²SCAN": 0.05}, "emitted_light_eV": {"HSE06": 0.39, "DD-r²SCAN": 0.7, "HISS": 0.72, "r²SCAN": 0.34}, "its_width_at_0_K_eV": {"DD-r²SCAN": 0.5, "HISS": 0.52}, "doubts_on_the_cross_section": "In HSE06 and r²SCAN the curves cross close to the minimum at which the coupling was taken, where a coupling that is linear in the move vanishes, so the cross-section may be off tenfold or more, mostly by being too small. An attractive centre often captures much faster through its hydrogen-like states.", "direct_multiphonon_cross_section_at_300_K_cm²": {"HSE06": 1.1e-16, "DD-r²SCAN": 3.8e-17, "HISS": 3.7e-17, "r²SCAN": 1.5e-16}, "its_range_among_the_hybrids_in_decades": 0.5, "in_HSE06": {"coupling_eV_per_u½Å": 0.01, "coupling_taken_at": "Hf_In–F_i(+1)", "Sommerfeld_factor_at_300_K": 7.3, "coefficient_at_300_K_cm³_per_s": 2.8e-09, "cross_section_cm²": {"150 K": 1.3e-16, "450 K": 9.4e-17}, "its_activation_energy_near_300_K_eV": -0.01}}, "hole_capture": {"reaction": "Hf_In–F_i(0) + h⁺ → Hf_In–F_i(+1)", "centre": "neutral", "energy_released_eV": {"HSE06": 0.71, "DD-r²SCAN": 1.25, "HISS": 1.2, "r²SCAN": 0.07}, "barrier_rests_on_an_extended_curve_in": "DD-r²SCAN and r²SCAN", "barrier_on_the_curves_eV": {"HSE06": 0.07, "DD-r²SCAN": 0.01, "HISS": 0.02}, "Marcus's_barrier_eV": {"HSE06": 0.07, "DD-r²SCAN": 0.01, "HISS": 0.02, "r²SCAN": 0.25}, "absorbed_light_that_frees_the_carrier_eV": {"HSE06": 2.21, "DD-r²SCAN": 2.82, "HISS": 2.82, "r²SCAN": 1.33}, "doubts_on_the_cross_section": "The coupling along the line is very weak, as it is where symmetry forbids it, so other vibrations, or a band just past the edge, may carry the capture.", "direct_multiphonon_cross_section_at_300_K_cm²": {"HSE06": 1.1e-16, "DD-r²SCAN": 1.1e-15, "HISS": 5.8e-16, "r²SCAN": 1.3e-19}, "its_range_among_the_hybrids_in_decades": 1.0, "in_HSE06": {"coupling_eV_per_u½Å": 0.0035, "coupling_taken_at": "Hf_In–F_i(+1)", "Sommerfeld_factor_at_300_K": 1.0, "coefficient_at_300_K_cm³_per_s": 5.5e-10, "cross_section_cm²": {"150 K": 4.7e-17, "450 K": 1.5e-16}, "its_activation_energy_near_300_K_eV": 0.03}}, "agreement_between_methods": {"the_level_lies": {"in the gap's lower half": "HSE06, DD-r²SCAN, HISS and r²SCAN"}, "the_lower_barrier_on_the_curves_is": {"neither, within 0.05 eV or both too high": "HSE06", "the hole's": "DD-r²SCAN and HISS", "the electron's": "r²SCAN"}, "the_electron's_capture_is": {"inverted": "HSE06, DD-r²SCAN, HISS and r²SCAN"}, "the_hole's_capture_is": {"not inverted": "HSE06, DD-r²SCAN, HISS and r²SCAN"}, "range_of_λ_among_the_hybrids_as_percent_of_its_mean": 15}, "atoms_in_HSE06": {"orbital_that_takes_the_carrier": "By Löwdin's projections at x = 0.4 and one k-point, which can make like atoms differ, it has 72% on O3 (mostly p), 6% on O10 (mostly p) and 6% on F1 (mostly p), and 3% on the half of the atoms that is furthest from the defect.", "bonds_and_near_distances_that_change_most_Å_from_+1_to_0": ["In2–F1 2.698 → 2.280", "In3–O3 2.342 → 2.161", "O2–Hf1 2.103 → 2.193", "O11–In1 2.133 → 2.216", "O3–Hf1 2.126 → 2.061", "In2–O7 2.250 → 2.311"], "columns": "atom | place at x = 0, in Å from the defect's middle | move to x = 1, in Å | moments at x = 0 and 1, in μB | Bader charges likewise", "nearest_atoms": ["F1 | -0.78 -0.11 0.68 | -0.02 -0.52 0.02 | 0.07 0.00 | -0.78 -0.81", "Hf1 | 0.78 0.11 -0.68 | -0.10 0.04 0.11 | 0.00 0.00 | 2.78 2.79", "O1 | 1.74 -0.87 0.88 | 0.03 0.01 0.03 | 0.00 0.00 | -1.34 -1.35", "O2 | 2.17 -0.97 -1.82 | -0.03 0.02 0.04 | 0.00 0.00 | -1.35 -1.35", "O3 | 0.46 1.74 0.65 | -0.37 -0.16 0.14 | 0.79 0.00 | -0.80 -1.33", "O4 | -0.50 -1.39 -1.46 | -0.01 0.00 -0.06 | 0.00 0.00 | -1.33 -1.33", "O5 | 2.08 1.69 -1.37 | -0.02 0.00 0.04 | 0.04 0.00 | -1.32 -1.35", "In1 | -1.94 0.44 2.42 | 0.13 0.06 -0.12 | 0.00 0.00 | 2.00 2.01", "O6 | -0.63 1.35 -1.78 | -0.01 -0.01 -0.03 | 0.00 0.00 | -1.35 -1.36", "O7 | -3.04 -1.02 1.38 | -0.05 0.04 0.04 | 0.00 0.00 | -1.30 -1.30", "In2 | -2.11 -2.28 -0.22 | 0.01 0.01 0.01 | 0.00 0.00 | 2.00 2.02", "O8 | -0.68 -1.00 3.32 | 0.01 0.01 0.01 | 0.00 0.00 | -1.30 -1.30", "O9 | -2.85 1.77 0.92 | -0.04 0.00 -0.03 | 0.00 0.00 | -1.30 -1.31", "In3 | -1.43 2.80 -0.26 | 0.04 -0.01 0.03 | 0.01 0.00 | 1.98 1.98", "O10 | 2.12 3.75 0.86 | 0.03 0.03 -0.01 | 0.07 0.00 | -1.28 -1.31", "O11 | -3.41 1.35 3.68 | 0.04 -0.01 -0.02 | 0.00 0.00 | -1.31 -1.31"]}, "curves_in_HSE06": {"columns": "x | Q in u½Å | the cell's energy in eV above its own minimum, of Hf_In–F_i(+1) | of Hf_In–F_i(0). Brackets mark a point that the curve leaves out, as one charge's electrons are changing their state there or before it, and a dash one that wasn't obtained.", "points": ["-1.31 | -5.90 | 2.603 | (5.906)", "-0.97 | -4.40 | 1.409 | (4.521)", "-0.65 | -2.95 | 0.614 | 3.306", "-0.34 | -1.52 | 0.156 | 2.220", "0.00 | 0.00 | 0.000 | 1.273", "0.20 | 0.90 | 0.050 | 0.828", "0.40 | 1.81 | 0.193 | 0.475", "0.60 | 2.71 | 0.412 | 0.217", "0.80 | 3.61 | 0.668 | 0.056", "1.00 | 4.52 | (0.775) | 0.000", "1.32 | 5.96 | (0.915) | 0.160", "1.61 | 7.27 | (1.365) | 0.638", "1.87 | 8.46 | (2.145) | 1.451", "2.11 | 9.55 | – | 2.668"]}, "host_crystal": {"primitive_cell_Å": ["5.0785 5.0785 5.0785", "5.0785 -5.0785 -5.0785", "-5.0785 5.0785 -5.0785"], "supercell_matrix": [[-1, 1, 0], [-1, -1, -2], [-1, -2, -1]], "nearest_image_Å": 14.4, "means_over_directions_in_r²SCAN": {"optical_permittivity": 4.31, "static_permittivity": 10.5, "mean_longitudinal_optical_phonon_meV": 70}, "masses_of_one_band_and_valley_in_HSE06": {"electron": {"density_of_states": 0.22, "harmonic_mean": 0.22}, "hole": {"density_of_states": 5.0, "harmonic_mean": 4.4}}}, "notes_on_the_results": {"notes_with_values_in_HSE06_unless_they_name_another_method": ["The search for starts, in HSE06 or r²SCAN, met a state well under its own lowest Hf_In–F_i(+1), at this charge or another, in which the host had rearranged further or another defect had formed. That state wasn't taken as a start."]}, "run_times": ["HSE06 relaxation and search for lower electronic states in our DFT code, 3 runs (161 atoms): 29 to 33 s each on one H100.", "HSE06 in our DFT code: both charges' relaxations, the points of both curves, and the searches for lower electronic states (161 atoms): 289 s on one H100.", "HSE06 relaxation of the perfect supercell, and band edges in the primitive cell, in our DFT code (160 atoms): 18 s on one H200.", "HSE06 electron–phonon couplings with the band edges in our DFT code (161 atoms): 177 s on one H100.", "DD-r²SCAN in our DFT code: both charges' relaxations, the points of both curves, and the searches for lower electronic states (161 atoms): 397 s on one H100.", "DD-r²SCAN relaxation of the perfect supercell, and band edges in the primitive cell, in our DFT code (160 atoms): 16 s on one H100.", "HISS in our DFT code: both charges' relaxations, the points of both curves, and the searches for lower electronic states (161 atoms): 420 s on one H100.", "HISS relaxation of the perfect supercell, and band edges in the primitive cell, in our DFT code (160 atoms): 38 s on one H200.", "r²SCAN in our DFT code: both charges' relaxations, the points of both curves, and the searches for lower electronic states (161 atoms): 1,275 s on 32 vCPUs (AMD EPYC 9755).", "r²SCAN relaxation of the perfect supercell, and band edges in the primitive cell, in our DFT code (160 atoms): 84 s on 32 vCPUs (Intel Xeon)."]}